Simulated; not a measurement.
{"formula": "CaMgSi2O6", "space_group": "C2/c", "property": "the elastic constants, and the bulk, shear and Young's moduli", "method": {"name": "small strains, starting from the crystal as relaxed in optB88-vdW", "program": "VASP 6.6.1", "run_in": "optB88-vdW", "as_run": ["VASP strained the relaxed crystal, in optB88-vdW."], "in_general": "The cell is strained slightly along each independent direction, its atoms are relaxed, and the elastic constants are read from the stresses, in the ground state's own method and magnetic order. The moduli are Hill's means for a dense polycrystal at 0 K. They say how a perfect crystal gives at first, and nothing of when it yields or breaks. Our DFT code, VASP or ABINIT gives the forces and stresses, and our own scripts fit the constants to them. Outside our DFT code they also relax the atoms, and they correct VASP's stress for its cutoff."}, "notes": ["VASP strained the relaxed crystal, in optB88-vdW."], "structure": {"cell": {"a": 9.805, "b": 8.923, "c": 5.282, "beta": 105.74}, "sites": [["Ca", "4e", 0, 0.198, 0.25], ["Mg", "4e", 0, 0.5913, 0.25], ["Si", "8f", 0.2136, 0.0943, 0.7698], ["O", "8f", 0.1153, 0.4115, 0.1421], ["O", "8f", 0.1378, 0.2514, 0.6762], ["O", "8f", 0.1484, 0.02, 0.0062]], "relaxed_in": "optB88-vdW", "starting_structure": "a measured one from the Crystallography Open Database"}, "values": {"bulk_modulus_in_GPa": 113, "shear_modulus_in_GPa": 70, "Young's_modulus_in_GPa": 175}, "notes_on_the_results": {"notes": ["Elastic constants in GPa (atoms relaxed under strains of about 1%, x along a and y in the plane of a and b): C₁₁ = 210, C₁₂ = 74.3, C₁₃ = 58.5, C₂₂ = 176, C₂₃ = 63.0, C₃₃ = 264, C₄₄ = 79.6, C₅₅ = 55.5, C₆₆ = 74.9, C₁₅ = 18.7, C₂₅ = 9.6, C₃₅ = 20.9, C₄₆ = 4.5.", "A polycrystal, by Hill's mean: bulk modulus 113 GPa, shear modulus 70.3 GPa, Young's modulus 175 GPa, Poisson's ratio 0.24."]}, "run_times": {"this_calculation": ["The learned potential PET-OMat, finite-difference Hessian to precondition DFT's relaxation, 9 runs (20 atoms): 12 to 17 s each on 4 vCPUs (AMD EPYC), summing to 2.1 min.", "VASP, optB88-vdW relaxation in a fixed cell for the elastic constants, 9 runs (20 atoms, 90 k-points): from 2.5 min (2 steps) to 7.6 min (3 steps) on 32 vCPUs, summing to 45 min.", "Together these used 24 vCPU-hours."]}}